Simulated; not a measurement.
{"formula": "CaPt2Zn4", "space_group": "P4_2/mnm", "property": "electric field gradients and quadrupole couplings", "method": {"name": "r²SCAN", "program": "dft", "known_error": "These runs use's own PAW data, which differ from the ground state's."}, "notes": ["The gradients are for atoms at rest. Vzz is the tensor's principal value of largest size. A coupling is the size of eQVzz/h, for the isotope's tabulated quadrupole moment Q (Stone, IAEA, INDC(NDS)-0833, 2021).", "Spin–orbit coupling is left out, which can move the gradients at and beside Pt. In our tests it moved some heavy elements' by next to nothing, and Bi's in Bi₂Se₃ by over half.", "We haven't compared a gradient at Pt with measurement, so the known error doesn't cover it."], "caution": "Some of these results are doubtful; see the notes after them.", "values": {"sites": {"Ca": {"Vzz_1e21_V_per_m2": 1.65, "asymmetry": 0.58, "isotope": "43Ca", "quadrupole_coupling_size_MHz": 1.63, "highest_NQR_line_MHz": 0.336}, "Pt": {"Vzz_1e21_V_per_m2": 29.1, "asymmetry": 0.27, "Vzz_axis": "at right angles to c"}, "Zn": {"Vzz_1e21_V_per_m2": 6.31, "asymmetry": 0.25, "isotope": "67Zn", "quadrupole_coupling_size_MHz": 18.6, "highest_NQR_line_MHz": 5.52}}}, "structure": {"cell": {"a": 7.527, "c": 4.184}, "sites": [["Ca", "2a", 0, 0, 0], ["Pt", "4f", 0.2785, 0.2785, 0], ["Zn", "8i", 0.1466, 0.5955, 0]], "relaxed_in": "r²SCAN", "starting_structure": "a calculated one from the Alexandria database"}, "ground_state": {"method": "r²SCAN", "program": "dft", "energy_above_hull_meV_per_atom": 0, "magnetic_order": "none"}, "notes_on_the_results": {"notes": ["By Löwdin's projections in the DFT code, Pt's d orbitals hold 9.37 electrons, and dxy + dx²−y² − (dxz + dyz)/2 − dz² is −0.07, with z along the axis of Vzz. These counts move charge from anions to cations, so they compare only between sites with like neighbours, and to about 0.03 electron. A positive imbalance makes Vzz more positive, but uneven p orbitals, which aren't counted, often outweigh it.", "The gradient at Pt is what is left of large parts that cancel.", "At Ca and Zn, a coarser mesh of k-points may change the gradient by up to a quarter, or by 0.04 × 10²¹ V/m² where it is small."]}, "run_times": {"this_property": ["r²SCAN single point with electric field gradients (14 atoms, 784 k-points): 36 s on 4 vCPUs (Intel Xeon).", "r²SCAN single point with electric field gradients on a coarser k-mesh as a check (14 atoms, 384 k-points): 15 s on 4 vCPUs (AMD EPYC).", "r²SCAN single point (14 atoms, 384 k-points): 66 s on 4 vCPUs (Intel Xeon).", "Together these used 7.8 vCPU-minutes."]}}